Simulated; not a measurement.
{"formula": "Cu2V2O7", "space_group": "C2/c", "property": "refractive index and optical absorption", "method": {"name": "r²SCAN by independent particles, moved to HSE06's gap, without excitons, local fields, phonons or spin–orbit coupling", "program": "dft", "known_error": "We have no test on magnets, and in our tests on 54 other crystals with direct gaps over 1.2 eV, it missed the refractive index measured below the gap by 3% on average."}, "notes": ["The onsets share the error of HSE06's gap. In our tests on nine magnetic oxides of copper, HSE06's gap was always wider than the measured one, by 1.4 eV on average.", "Coordinates of k are in the reciprocal axes of the conventional cell.", "The remaining notes are on the crystal's structure and ground state.", "r²SCAN can choose the wrong magnetic order, or give one to a crystal that really has none."], "caution": "Some of these results are doubtful; see the notes after them.", "structure": {"cell": {"a": 7.75, "b": 7.951, "c": 10.087, "beta": 109.85}, "sites": [["Cu", "8f", 0.1888, 0.0714, 0.4856], ["V", "8f", 0.2211, 0.2799, 0.7861], ["O", "4e", 0, 0.6304, 0.25], ["O", "8f", 0.1236, 0.0899, 0.1026], ["O", "8f", 0.2261, 0.0955, 0.8633], ["O", "8f", 0.2396, 0.2511, 0.3731]], "relaxed_in": "r²SCAN", "starting_structure": "a measured one from the Crystallography Open Database"}, "values": {"refractive_index_at_long_wavelengths": 2.09, "electronic_permittivity": 4.36, "refractive_index_at_589_nm": 2.17, "refractive_index_at_589_nm_by_polarisation": {"nearly perpendicular to the bc plane": 1.98, "along b": 2.25, "at 7° from c": 2.26}, "birefringence_at_long_wavelengths": 0.241, "birefringence_at_589_nm": 0.282, "abbe_number": 18, "onset_of_direct_absorption_at_1_per_μm_eV": 3.71, "onset_above_band_gap_eV": 0.14, "onset_of_direct_absorption_at_10_per_μm_eV": 3.82, "direct_absorption_at_589_nm_per_μm": 0, "efficiency_of_an_ideal_solar_cell_0.5_μm_thick_by_direct_absorption_percent": 0.5}, "measured": ["The measured optical gap is 1.91 eV, at 0.11 GPa, at room temperature, by optical absorption, on a single crystal, taken here to be of the form with space group C2/c (Turnbull et al., Inorganic Chemistry, 2022).", "A measured optical gap includes the effect of vibrations, which usually narrow it, by as much as 1 eV in the widest gaps. The exciton's binding lowers it too, and only some calculations include that. It can lie above a calculated one where the gap is indirect or forbidden, or where it is read from a Tauc plot, which depends on the kind of transition that is assumed.", "Measured: refractive index 2.055 (β, at 589 nm)."], "ground_state": {"method": "r²SCAN", "program": "dft", "energy_above_hull_meV_per_atom": 0, "magnetic_order": "antiferromagnetic"}, "notes_on_the_results": {"notes": ["Every transition is moved up by 2.25 eV, which makes the least direct gap 3.70 eV, as in HSE06. The band gap in HSE06 is 3.57 eV, and without phonons nothing is absorbed between the two.", "The transition across r²SCAN's least direct gap, at a point near k = (0.24, 0, −0.49), is weak: its Kane energy 2|p|²/m is 0.02 eV, as a mean over polarisations. No transition at that point up to 3.0 eV higher has a mean Kane energy of 1 eV.", "The polarisations' onsets lie close together: their spread, from where one reaches 1 per μm to where all do, is 0.07 eV.", "Up to 11 eV, the mean ε₂, smoothed, has peaks of 3.7 at 4.0 eV, 6.5 at 7.5 eV and 3.5 at 10.4 eV.", "The shift exceeds the gap that it corrects, so the strength of the absorption near the edge is uncertain. Where that absorption is strong, the index is uncertain too, even at long wavelengths. In a magnet one shift for all transitions is crude, and those within an ion's own shell, which colour many such crystals, are missing.", "The remaining notes are on the crystal's structure and ground state.", "Without a U, the gap in r²SCAN of a compound with moments on an open d shell can be several times too narrow."]}, "run_times": {"this_property": ["HSE06 single point with band energies (22 atoms, 30 k-points, bands at 3 k-points, spin-polarised): 5.2 min on 16 vCPUs (AMD EPYC).", "r²SCAN single point with independent-particle optics, 2 runs (22 atoms, 144 k-points, spin-polarised): 84 s (1 k-point for the optics, 49 empty bands) and 14 min (84 empty bands) on 16 vCPUs (AMD EPYC).", "Together these used 5.6 vCPU-hours."]}}